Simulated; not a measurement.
{"formula": "CuCrZrS4", "space_group": "P2/m", "property": "Bader charges", "method": {"name": "r²SCAN, with Bader's analysis of the density", "program": "our DFT code", "known_error": "In our tests on over 100 crystals, our DFT code's and VASP's mean charges of an element differed by 0.01 e in the median, and by about 0.3 e at most, in perchlorates, where our DFT code's match a calculation with all the electrons."}, "notes": ["Sites are numbered by element in the order of the structure's list, and are given only where an element's atoms differ by 0.05 e or more.", "A Bader charge is not an oxidation state: in a salt it's usually smaller, and in an alloy it also counts how the atoms share the space.", "Our own script averages the atoms' charges, and gives any maximum of the density on a bond between two like atoms of a non-metal or metalloid to those atoms.", "The remaining notes are on the crystal's structure and ground state.", "r²SCAN can choose the wrong magnetic order, or give one to a crystal that really has none."], "caution": "The crystal's structure or ground state is in some doubt; see the notes after the results.", "structure": {"cell": {"a": 6.084, "b": 3.594, "c": 11.688, "beta": 91.95}, "sites": [["Cu", "1a", 0, 0, 0], ["Cu", "1h", 0.5, 0.5, 0.5], ["Cr", "2m", 0.0164, 0, 0.2579], ["Zr", "2n", 0.4967, 0.5, 0.243], ["S", "2m", 0.3175, 0, 0.1192], ["S", "2m", 0.3149, 0, 0.6281], ["S", "2n", 0.143, 0.5, 0.8632], ["S", "2n", 0.1747, 0.5, 0.3744]], "relaxed_in": "r²SCAN", "starting_structure": "a calculated one from the Materials Project"}, "values": {"mean_charges_e": {"Cu": 0.65, "Cr": 1.38, "Zr": 2.14, "S": -1.04}, "charges_of_unlike_sites_e": {"Cu1": 0.68, "Cu2": 0.61, "S1": -1.07, "S2": -1.07, "S3": -1.04, "S4": -0.99}, "mean_basin_volumes_Å3": {"Cu": 11.6, "Cr": 9.9, "Zr": 12.1, "S": 23.5}}, "ground_state": {"method": "r²SCAN", "program": "our DFT code", "energy_above_hull_meV_per_atom": 85, "magnetic_order": "antiferromagnetic"}, "notes_on_the_results": {"notes": ["The remaining notes are on the crystal's structure and ground state.", "The crystal lies 85 meV per atom above another structure of this formula, one from the Materials Project in space group Imma.", "Without a U, the gap in r²SCAN of a compound with moments on an open d shell can be several times too narrow."]}, "run_times": {"this_property": ["Our DFT code, r²SCAN single point with Bader charges (28 atoms, 84 k-points, spin-polarised): 21 s on 16 vCPUs (AMD EPYC)."]}}